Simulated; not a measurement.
{"material": "amorphous Al₁O₀.₆N₀.₆ on monolayer MoS₂", "family": "amorphous insulators on monolayer channels", "design": {"channel": "MoS2", "host": "Al", "guest": "Al", "share": 0.1, "nitrogen": 0.5}, "what": "one periodic stack of amorphous Al₁O₀.₆N₀.₆ and monolayer MoS₂, with two interfaces", "formula": "Al69Mo12H8N43O43S24", "method": "A stack is periodic, with one perfect trigonal prismatic sheet of 12 formula units between the two faces of a film of the insulator. The film was melted and quenched alone by the learned potential PET-MAD, with every mass set to 25 u, and four hydrogens on each face, which extra anions balance (two H₂O in an oxide). Restraints kept it within 21 Å, the anions apart, and each hydrogen on an anion near its face. That potential, with D3's dispersion, laid the sheet on the film and set the stack's height. Then r²SCAN+rVV10 relaxed its atoms for up to about eight steps at Γ, and r²SCAN at one other k-point lined up the sheet and the film's middle by the potentials at their atoms. The insulator's edges are medians over 6 cells of the glass alone, which PET-MAD quenched and r²SCAN relaxed. They are from PBE0 with 1/ε∞ of exact exchange, in one snapshot of PET-MAD's zero-point and 300 K vibrations. The sheet is cut from the 2H crystal, as r²SCAN+rVV10 relaxes that. Its edges are the free sheet's in HSE06, each moved as spin–orbit coupling moves r²SCAN's. The code is our DFT code, but for the crystal, the spin–orbit shifts and the glass's ε∞, which are VASP's.", "check_against_measurements": {"summary": "This method failed its check, against 20 barriers for holes by photoemission on MoS₂ and WS₂ of one or more layers. A change of insulator was 1.31 eV off (root mean square), where 0.5 was allowed and predicting no change gives 1.28. The values were 1.0 eV off, and the worst, one each of TiO₂ and ZnO, 2.5 eV. Three changes of channel on silica were 0.95 eV off, against 0.57. Six conduction edges by internal photoemission were from 0.4 eV too low to 1.4 eV too high. These figures are from before hydrogen was tethered to the anions in the melt. The channel's gap, which the barrier for electrons subtracts, is unchecked, as are the density, the permittivity and the bonds.", "properties": {}}, "caveats": ["The barriers rest on the dipoles of the film's faces, which the potential and the assumed amount of hydrogen set, and the standard errors leave that out. The potential feels no long-range field, and nothing keeps a film unpolarised. So a stack's barriers are for the film's middle, between faces whose own can differ by 2 eV. An insulator that is grown on a sheet may meet it quite differently, and its screening of the sheet's gap isn't included.", "A stack has a gap if r²SCAN gives it over 0.3 eV at its one k-point. The others are averaged in, and the mean is unsound if they are the majority.", "By our own rule, a cell is partly crystallised if its cations' strongest Bragg peak is over half a perfect crystal's. Glassy ones have 0.15 to 0.4 of it, and some lie between.", "The hybrid's gaps of these glasses can miss those of real films by about 2 eV either way. Silica's is 9.9 eV against a measured 8.9 (Afanas'ev and Stesmans, 2000).", "The quick quench leaves defects in some films, such as molecules of water, or silicon with under four anions."], "against_photoemission": "This very pair wasn't compared. In the check's Al₂O₃ on monolayer MoS₂, the insulator's conduction edge over the channel's valence edge is 0.31 eV above one group's measured value, and the barrier for holes is 0.61 eV below one group's measured value. In the check's Al₂O₃ on multilayer MoS₂, the barrier for holes is within 0.1 eV of the median of 2 series of measurements (whose values span 0.0 eV). Nitrogen moves the valence edge, and this design may miss by another amount.", "this_stack": {"electron_barrier_ev": 1.159, "hole_barrier_ev": 1.454, "r2scan_gap_at_one_k_point_ev": 1.405}, "mean_of_all_stacks": {"electron_barrier_ev": 1.846, "hole_barrier_ev": 0.762, "percent_with_a_gap": 87.5}, "partly_crystallised": false, "strongest_bragg_peak_of_the_cations": 0.205, "closest_pair_across_without_hydrogen": {"atoms": "S–O", "angstrom": 2.8}, "hydrogens_on_no_anion": 0, "oxygens_with_two_or_more_hydrogens": 0, "quench_ps": 14.1, "structure_from_learned_potential": {"lattice_angstrom": [[11.0, 0.0, 0.0], [-5.5, 9.526, 0.0], [0.0, 0.0, 26.832]], "sites_fractional": [["Mo", 0.1706, 0.6807, 0.063], ["S", 0.8373, 0.3494, 0.006], ["S", 0.8364, 0.3474, 0.1212], ["Mo", 0.3367, 0.0128, 0.0622], ["S", 0.004, 0.6801, 0.005], ["S", 0.0043, 0.6818, 0.1209], ["Mo", 0.17, 0.1796, 0.0619], ["S", 0.8369, 0.8471, 0.0044], ["S", 0.8362, 0.8466, 0.1202], ["Mo", 0.337, 0.513, 0.0626], ["S", 0.0026, 0.1809, 0.0047], ["S", 0.0032, 0.1796, 0.1203], ["Mo", 0.5027, 0.8469, 0.062], ["S", 0.1699, 0.5137, 0.0051], ["S", 0.1712, 0.5141, 0.1211], ["Mo", 0.5026, 0.3462, 0.0624], ["S", 0.17, 0.0128, 0.0042], ["S", 0.1712, 0.0137, 0.1199], ["Mo", 0.6701, 0.6802, 0.0622], ["S", 0.3369, 0.3469, 0.0043], ["S", 0.3353, 0.3451, 0.1199], ["Mo", 0.8363, 0.0129, 0.0624], ["S", 0.5031, 0.6799, 0.0042], ["S", 0.5036, 0.6821, 0.1196], ["Mo", 0.6697, 0.1805, 0.0627], ["S", 0.3358, 0.8459, 0.0043], ["S", 0.3374, 0.8477, 0.1205], ["Mo", 0.8376, 0.5148, 0.0631], ["S", 0.5035, 0.18, 0.0044], ["S", 0.5022, 0.1794, 0.1206], ["Mo", 0.0033, 0.8469, 0.0625], ["S", 0.6706, 0.5132, 0.0045], ["S", 0.6705, 0.5134, 0.1197], ["Mo", 0.0035, 0.3474, 0.0632], ["S", 0.6701, 0.0141, 0.0044], ["S", 0.6691, 0.0131, 0.1198], ["Al", 0.3662, 0.5495, 0.2358], ["O", 0.299, 0.7425, 0.6651], ["Al", 0.7396, 0.3081, 0.3961], ["O", 0.4166, 0.5598, 0.3839], ["Al", 0.3056, 0.7681, 0.7291], ["O", 0.0524, 0.2022, 0.4454], ["Al", 0.147, 0.7384, 0.8149], ["N", 0.0427, 0.0395, 0.2353], ["N", 0.9724, 0.5672, 0.8344], ["N", 0.6468, 0.841, 0.8], ["N", 0.4277, 0.9407, 0.2948], ["Al", 0.311, 0.106, 0.4958], ["O", 0.4378, 0.5224, 0.8256], ["N", 0.6998, 0.9715, 0.2415], ["Al", 0.5767, 0.7971, 0.7328], ["N", 0.3033, 0.3932, 0.2846], ["Al", 0.8103, 0.0454, 0.769], ["N", 0.9895, 0.2214, 0.2818], ["O", 0.6545, 0.2743, 0.4566], ["Al", 0.2281, 0.6147, 0.4844], ["O", 0.4777, 0.121, 0.5272], ["Al", 0.0147, 0.3291, 0.4238], ["Al", 0.1401, 0.6069, 0.3658], ["Al", 0.7623, 0.2229, 0.848], ["N", 0.5599, 0.8976, 0.3898], ["N", 0.6509, 0.4791, 0.2997], ["Al", 0.155, 0.1967, 0.2833], ["O", 0.4673, 0.2225, 0.2641], ["N", 0.8424, 0.2232, 0.3888], ["O", 0.7444, 0.6305, 0.8546], ["N", 0.8349, 0.5035, 0.3872], ["N", 0.4059, 0.4794, 0.6163], ["N", 0.5657, 0.2027, 0.3645], ["Al", 0.4805, 0.3979, 0.2641], ["N", 0.5513, 0.0321, 0.6296], ["O", 0.7991, 0.2829, 0.6692], ["O", 0.1714, 0.4511, 0.7927], ["O", 0.9116, 0.9165, 0.509], ["Al", 0.4523, 0.0962, 0.5941], ["Al", 0.2633, 0.4801, 0.7308], ["N", 0.1771, 0.9088, 0.4928], ["Al", 0.7304, 0.586, 0.4137], ["O", 0.1295, 0.6498, 0.5383], ["Al", 0.803, 0.5638, 0.6207], ["Al", 0.8831, 0.887, 0.3752], ["Al", 0.1675, 0.2794, 0.4974], ["Al", 0.6227, 0.6597, 0.8166], ["N", 0.2662, 0.4692, 0.4816], ["N", 0.3135, 0.748, 0.8412], ["Al", 0.4508, 0.3711, 0.6641], ["Al", 0.5037, 0.2736, 0.4199], ["O", 0.6881, 0.3262, 0.8249], ["N", 0.856, 0.6525, 0.4721], ["O", 0.8436, 0.9759, 0.419], ["N", 0.9539, 0.0395, 0.7301], ["N", 0.7606, 0.6927, 0.5863], ["O", 0.4051, 0.2061, 0.7943], ["O", 0.5957, 0.071, 0.8331], ["Al", 0.4233, 0.3598, 0.5669], ["N", 0.8372, 0.0045, 0.6103], ["N", 0.4927, 0.5079, 0.2122], ["Al", 0.4087, 0.8452, 0.6212], ["Al", 0.8715, 0.5539, 0.3147], ["O", 0.5658, 0.4546, 0.5295], ["Al", 0.2009, 0.3971, 0.6277], ["O", 0.8349, 0.4986, 0.5626], ["O", 0.8598, 0.4709, 0.7478], ["N", 0.3941, 0.6651, 0.7469], ["O", 0.5338, 0.802, 0.5909], ["N", 0.6948, 0.0263, 0.4794], ["O", 0.749, 0.1678, 0.561], ["Al", 0.2518, 0.7558, 0.2792], ["Al", 0.6254, 0.3003, 0.3043], ["Al", 0.8935, 0.8843, 0.5757], ["Al", 0.1602, 0.8285, 0.5539], ["O", 0.3143, 0.9105, 0.587], ["Al", 0.0437, 0.9042, 0.2793], ["O", 0.1411, 0.2043, 0.6369], ["N", 0.2624, 0.2132, 0.5364], ["N", 0.2024, 0.0713, 0.3184], ["Al", 0.5476, 0.1703, 0.7914], ["N", 0.3998, 0.9516, 0.7622], ["Al", 0.1436, 0.1864, 0.7054], ["N", 0.7244, 0.7156, 0.3735], ["Al", 0.5224, 0.846, 0.2637], ["Al", 0.714, 0.6314, 0.712], ["N", 0.1259, 0.6579, 0.7516], ["O", 0.3722, 0.7983, 0.4799], ["Al", 0.5598, 0.7327, 0.3678], ["Al", 0.4406, 0.5265, 0.448], ["Al", 0.4742, 0.9921, 0.3595], ["Al", 0.6502, 0.1584, 0.5042], ["N", 0.1193, 0.4019, 0.6881], ["N", 0.9049, 0.746, 0.7166], ["Al", 0.6448, 0.1117, 0.6869], ["Al", 0.2553, 0.8412, 0.4464], ["O", 0.1838, 0.8738, 0.2565], ["Al", 0.9925, 0.8455, 0.4697], ["N", 0.0325, 0.3829, 0.593], ["N", 0.64, 0.5317, 0.7716], ["N", 0.8861, 0.2282, 0.7993], ["N", 0.6877, 0.992, 0.7151], ["N", 0.6583, 0.4706, 0.6681], ["Al", 0.2041, 0.1184, 0.5976], ["O", 0.3108, 0.94, 0.3918], ["O", 0.1244, 0.8951, 0.797], ["Al", 0.0203, 0.9138, 0.7437], ["Al", 0.3286, 0.6036, 0.8149], ["O", 0.5617, 0.7, 0.4637], ["Al", 0.9355, 0.3064, 0.3284], ["Al", 0.9785, 0.4099, 0.6558], ["Al", 0.8772, 0.0316, 0.262], ["Al", 0.5457, 0.8473, 0.4611], ["O", 0.998, 0.1768, 0.5296], ["N", 0.351, 0.7029, 0.2356], ["O", 0.0766, 0.9275, 0.5884], ["N", 0.3218, 0.172, 0.4338], ["Al", 0.2858, 0.0285, 0.768], ["O", 0.2993, 0.6678, 0.3331], ["Al", 0.4795, 0.8919, 0.8154], ["O", 0.9492, 0.5605, 0.6538], ["Al", 0.2813, 0.492, 0.3391], ["O", 0.8181, 0.3625, 0.301], ["Al", 0.219, 0.0429, 0.3855], ["Al", 0.742, 0.5787, 0.5286], ["Al", 0.666, 0.9904, 0.5908], ["O", 0.9072, 0.9529, 0.3154], ["N", 0.1002, 0.4221, 0.366], ["Al", 0.8947, 0.0556, 0.4801], ["Al", 0.9468, 0.5617, 0.4444], ["O", 0.0629, 0.6346, 0.3125], ["O", 0.9599, 0.4204, 0.4789], ["Al", 0.9812, 0.4752, 0.5461], ["O", 0.8232, 0.2555, 0.9073], ["Al", 0.3342, 0.0395, 0.279], ["Al", 0.9847, 0.6403, 0.7145], ["O", 0.0381, 0.9077, 0.406], ["Al", 0.7265, 0.3736, 0.7035], ["Al", 0.7321, 0.0427, 0.4085], ["O", 0.5794, 0.7328, 0.3002], ["O", 0.5997, 0.2128, 0.728], ["N", 0.3352, 0.3531, 0.7225], ["Al", 0.9179, 0.1928, 0.5814], ["O", 0.1908, 0.0493, 0.7182], ["Al", 0.5787, 0.6705, 0.6169], ["N", 0.3991, 0.2172, 0.619], ["O", 0.555, 0.4538, 0.4291], ["N", 0.6571, 0.7465, 0.6808], ["N", 0.1359, 0.658, 0.4308], ["Al", 0.7069, 0.6681, 0.3054], ["Al", 0.7806, 0.5111, 0.8108], ["Al", 0.8065, 0.9457, 0.6789], ["Al", 0.4473, 0.3907, 0.7803], ["O", 0.8897, 0.7224, 0.2893], ["Al", 0.0147, 0.466, 0.783], ["H", 0.6991, 0.0368, 0.2148], ["H", 0.0086, 0.2806, 0.2502], ["H", 0.0659, 0.042, 0.1987], ["H", 0.5778, 0.5666, 0.1911], ["H", 0.7908, 0.672, 0.8856], ["H", 0.9684, 0.5402, 0.8711], ["H", 0.8902, 0.233, 0.9206], ["H", 0.9776, 0.242, 0.8144]]}, "structure_after_r2scan": {"lattice_angstrom": [[11.0, 0.0, 0.0], [-5.5, 9.526, 0.0], [0.0, 0.0, 26.832]], "sites_fractional": [["Mo", 0.1732, 0.6997, 0.0582], ["S", 0.8396, 0.3691, 0.0006], ["S", 0.8391, 0.366, 0.1165], ["Mo", 0.3395, 0.0321, 0.0572], ["S", 0.0064, 0.6991, 0.9996], ["S", 0.0068, 0.7007, 0.1165], ["Mo", 0.172, 0.1987, 0.0567], ["S", 0.8386, 0.8655, 0.9993], ["S", 0.8386, 0.8658, 0.1158], ["Mo", 0.3389, 0.5319, 0.0577], ["S", 0.0044, 0.1994, 0.9994], ["S", 0.0055, 0.1986, 0.1157], ["Mo", 0.5051, 0.8656, 0.0577], ["S", 0.1722, 0.5328, 0.9997], ["S", 0.1728, 0.5322, 0.1164], ["Mo", 0.505, 0.3653, 0.0573], ["S", 0.1723, 0.0315, 0.9989], ["S", 0.1733, 0.0329, 0.1151], ["Mo", 0.6719, 0.6993, 0.0575], ["S", 0.339, 0.3661, 0.9989], ["S", 0.3371, 0.3633, 0.1152], ["Mo", 0.838, 0.032, 0.0575], ["S", 0.5052, 0.6989, 0.9993], ["S", 0.5053, 0.6993, 0.1159], ["Mo", 0.6727, 0.2001, 0.0576], ["S", 0.3388, 0.865, 0.9994], ["S", 0.3397, 0.8667, 0.1163], ["Mo", 0.8402, 0.5338, 0.0583], ["S", 0.5063, 0.1992, 0.999], ["S", 0.5053, 0.1991, 0.1157], ["Mo", 0.0056, 0.8657, 0.0575], ["S", 0.6733, 0.533, 0.9995], ["S", 0.6724, 0.532, 0.1152], ["Mo", 0.0055, 0.3664, 0.0579], ["S", 0.6712, 0.0324, 0.9995], ["S", 0.6719, 0.033, 0.1156], ["Al", 0.3693, 0.5504, 0.236], ["O", 0.2959, 0.7415, 0.6674], ["Al", 0.7382, 0.3043, 0.3963], ["O", 0.4166, 0.5581, 0.3844], ["Al", 0.3035, 0.7631, 0.7313], ["O", 0.0517, 0.1997, 0.4466], ["Al", 0.1448, 0.7325, 0.8177], ["N", 0.0443, 0.0378, 0.2351], ["N", 0.9702, 0.5607, 0.837], ["N", 0.6479, 0.8354, 0.8017], ["N", 0.4301, 0.9396, 0.2945], ["Al", 0.3105, 0.1027, 0.4965], ["O", 0.4371, 0.5178, 0.8277], ["N", 0.7013, 0.9684, 0.2401], ["Al", 0.5751, 0.7909, 0.7349], ["N", 0.3049, 0.3925, 0.2848], ["Al", 0.8072, 0.0366, 0.7716], ["N", 0.99, 0.2193, 0.2821], ["O", 0.6526, 0.2687, 0.4568], ["Al", 0.2282, 0.611, 0.4851], ["O", 0.4774, 0.1165, 0.5281], ["Al", 0.0146, 0.3256, 0.4241], ["Al", 0.1388, 0.6038, 0.3658], ["Al", 0.7603, 0.2161, 0.85], ["N", 0.5608, 0.8951, 0.3901], ["N", 0.6513, 0.477, 0.2991], ["Al", 0.1559, 0.1947, 0.2837], ["O", 0.4669, 0.2204, 0.2639], ["N", 0.8425, 0.2207, 0.3889], ["O", 0.7444, 0.6258, 0.8568], ["N", 0.8331, 0.5, 0.3879], ["N", 0.4057, 0.4742, 0.6181], ["N", 0.5643, 0.2001, 0.3646], ["Al", 0.4807, 0.3963, 0.2634], ["N", 0.5497, 0.0272, 0.6318], ["O", 0.799, 0.2766, 0.671], ["O", 0.1701, 0.4455, 0.7944], ["O", 0.9108, 0.9129, 0.5099], ["Al", 0.4533, 0.0924, 0.5952], ["Al", 0.2614, 0.4742, 0.7326], ["N", 0.1763, 0.905, 0.4933], ["Al", 0.7294, 0.5829, 0.4144], ["O", 0.1293, 0.6459, 0.539], ["Al", 0.8025, 0.5594, 0.6225], ["Al", 0.8833, 0.8845, 0.375], ["Al", 0.1671, 0.2764, 0.4987], ["Al", 0.6224, 0.6546, 0.8191], ["N", 0.2674, 0.4664, 0.4829], ["N", 0.3111, 0.7412, 0.8437], ["Al", 0.4498, 0.3655, 0.666], ["Al", 0.5025, 0.2703, 0.4204], ["O", 0.6866, 0.3199, 0.8273], ["N", 0.8556, 0.6489, 0.4731], ["O", 0.845, 0.9735, 0.4192], ["N", 0.9523, 0.0339, 0.7318], ["N", 0.7596, 0.6882, 0.588], ["O", 0.403, 0.1999, 0.7967], ["O", 0.5938, 0.0648, 0.8353], ["Al", 0.4236, 0.3546, 0.5684], ["N", 0.836, 0.9997, 0.612], ["N", 0.4904, 0.5037, 0.2108], ["Al", 0.4064, 0.841, 0.6229], ["Al", 0.87, 0.5504, 0.3147], ["O", 0.5672, 0.4477, 0.5315], ["Al", 0.2004, 0.3904, 0.629], ["O", 0.8366, 0.4963, 0.5643], ["O", 0.859, 0.4655, 0.7502], ["N", 0.3919, 0.6599, 0.7489], ["O", 0.5325, 0.7975, 0.5934], ["N", 0.6966, 0.0247, 0.4792], ["O", 0.7465, 0.1609, 0.5624], ["Al", 0.2537, 0.754, 0.2789], ["Al", 0.624, 0.2977, 0.3043], ["Al", 0.8922, 0.8798, 0.5767], ["Al", 0.1602, 0.8246, 0.5545], ["O", 0.3145, 0.9066, 0.5875], ["Al", 0.044, 0.9014, 0.2794], ["O", 0.1411, 0.1985, 0.6385], ["N", 0.2617, 0.2092, 0.5377], ["N", 0.2028, 0.0689, 0.3187], ["Al", 0.5455, 0.1638, 0.7933], ["N", 0.3984, 0.9467, 0.7649], ["Al", 0.1412, 0.1819, 0.7073], ["N", 0.7239, 0.7124, 0.3736], ["Al", 0.5235, 0.8453, 0.2627], ["Al", 0.7133, 0.6261, 0.714], ["N", 0.1246, 0.6518, 0.7545], ["O", 0.3718, 0.7951, 0.4798], ["Al", 0.5596, 0.7302, 0.3675], ["Al", 0.4404, 0.5248, 0.4487], ["Al", 0.4749, 0.9896, 0.3594], ["Al", 0.6499, 0.1544, 0.5049], ["N", 0.118, 0.3934, 0.6896], ["N", 0.9041, 0.7404, 0.7191], ["Al", 0.6435, 0.1058, 0.6892], ["Al", 0.2542, 0.837, 0.4464], ["O", 0.1847, 0.8716, 0.2573], ["Al", 0.9916, 0.8424, 0.4702], ["N", 0.033, 0.3789, 0.5943], ["N", 0.6391, 0.5266, 0.7738], ["N", 0.8855, 0.2232, 0.8011], ["N", 0.686, 0.9854, 0.7173], ["N", 0.6578, 0.4654, 0.67], ["Al", 0.2038, 0.1131, 0.599], ["O", 0.3104, 0.9357, 0.3916], ["O", 0.123, 0.8899, 0.7991], ["Al", 0.0193, 0.9092, 0.7457], ["Al", 0.3268, 0.597, 0.8172], ["O", 0.5623, 0.6978, 0.4651], ["Al", 0.9351, 0.3042, 0.3285], ["Al", 0.978, 0.4042, 0.6574], ["Al", 0.8785, 0.0299, 0.2615], ["Al", 0.5465, 0.8454, 0.4615], ["O", 0.997, 0.1723, 0.5308], ["N", 0.3526, 0.7028, 0.2347], ["O", 0.0759, 0.922, 0.5892], ["N", 0.3206, 0.1675, 0.4344], ["Al", 0.2841, 0.0234, 0.77], ["O", 0.298, 0.6648, 0.333], ["Al", 0.4754, 0.8868, 0.818], ["O", 0.9471, 0.5537, 0.6564], ["Al", 0.2814, 0.4896, 0.3394], ["O", 0.8163, 0.3592, 0.3014], ["Al", 0.2184, 0.0389, 0.3858], ["Al", 0.742, 0.5746, 0.53], ["Al", 0.6645, 0.9856, 0.5933], ["O", 0.9075, 0.9513, 0.3153], ["N", 0.1001, 0.4189, 0.3663], ["Al", 0.8937, 0.0522, 0.4807], ["Al", 0.9454, 0.557, 0.4452], ["O", 0.0611, 0.6308, 0.3127], ["O", 0.96, 0.4167, 0.4799], ["Al", 0.9812, 0.4712, 0.5472], ["O", 0.8239, 0.2399, 0.909], ["Al", 0.3347, 0.0371, 0.2793], ["Al", 0.9842, 0.6348, 0.7171], ["O", 0.0372, 0.9025, 0.4062], ["Al", 0.7273, 0.3684, 0.7051], ["Al", 0.7334, 0.0402, 0.4086], ["O", 0.5791, 0.729, 0.2997], ["O", 0.6006, 0.2083, 0.7303], ["N", 0.3343, 0.3481, 0.7245], ["Al", 0.9171, 0.1877, 0.5826], ["O", 0.1896, 0.0445, 0.7204], ["Al", 0.5779, 0.6655, 0.6187], ["N", 0.3989, 0.2127, 0.6201], ["O", 0.554, 0.4509, 0.4299], ["N", 0.6556, 0.7406, 0.6828], ["N", 0.1345, 0.653, 0.4314], ["Al", 0.7071, 0.6655, 0.3055], ["Al", 0.7792, 0.5047, 0.8129], ["Al", 0.8049, 0.9398, 0.6807], ["Al", 0.4461, 0.3854, 0.7824], ["O", 0.8896, 0.7202, 0.2895], ["Al", 0.0127, 0.4592, 0.7858], ["H", 0.7005, 0.0382, 0.2153], ["H", 0.0098, 0.279, 0.2505], ["H", 0.069, 0.0393, 0.1987], ["H", 0.5757, 0.5627, 0.1897], ["H", 0.7898, 0.6655, 0.8881], ["H", 0.9663, 0.5364, 0.8739], ["H", 0.9006, 0.2268, 0.9185], ["H", 0.9749, 0.234, 0.8172]]}, "definitions": "The barrier for holes is the channel's valence edge less the insulator's, and that for electrons is the insulator's conduction edge less the channel's. By our own rule, the glass's valence edge passes over one filled level for every 20 anions, which in oxides usually puts it 0.2 to 0.7 eV under the highest, and with nitrogen can put it further. Its conduction edge passes over up to as many empty levels that are spread over fewer than ten atoms.", "run_times": ["r²SCAN and HSE06 on the channel in our DFT code, 2 runs (3 to 12 atoms): 8 to 30 s each on 16 vCPUs (AMD EPYC, Intel Xeon).", "melt, quench and vibrations of the glass with PET-MAD, 6 runs (132 atoms): 2,852 to 2,933 s each on 4 vCPUs (AMD EPYC).", "r²SCAN relaxation of the glass in our DFT code, 6 runs (132 atoms): 133 to 817 s each on 16 vCPUs (AMD EPYC, Intel Xeon).", "levels of the glass in our DFT code, once with HSE06 and twice with dielectric-dependent PBE0, 6 runs (132 atoms): 118 to 254 s each on 16 vCPUs (AMD EPYC, Intel Xeon).", "melt and quench of the film with PET-MAD, 16 runs (163 atoms): 1,127 to 2,850 s each on 4 vCPUs (AMD EPYC, Intel Xeon).", "relaxation of the sheet on the film with PET-MAD and D3, 16 runs (199 atoms): 356 to 459 s each on 4 vCPUs (Intel Xeon).", "r²SCAN+rVV10 relaxation of the stack in our DFT code, 16 runs (199 atoms): 49 to 370 s each on 16 vCPUs (AMD EPYC, Intel Xeon)."]}